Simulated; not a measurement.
{"formula": "LaGaO3", "space_group": "Pnma", "property": "the electronic and static permittivities, Born charges and optical vibrations at Γ", "method": {"name": "the dielectric response, starting from the crystal as relaxed in PBE+D3", "program": "our DFT code", "run_in": "PBE+D3", "as_run": ["Our DFT code calculated the response to a field and the vibrations at Γ by perturbation theory in PBE+D3, for the relaxed crystal."], "by_quantity": ["birefringence: PBE+D3, of the electrons alone, at long wavelengths; in size", "refractive index: PBE+D3, of the electrons alone, at long wavelengths"], "in_general": "Perturbation theory gives the electronic permittivity and, except in most magnets, the Born charges. Where it can't take the ground state's functional, another stands in. Harmonic vibrations give the ions' part. Against measurements, r²SCAN's electronic permittivity was typically 5% off (HSE06's 2%), at worst 31% high or 66% low, and the top frequency 3%. Across 120 crystals, r²SCAN's static permittivity was typically 4% off below 20, and 21% above. Our DFT code gives the electrons' response and force constants. A repeat uses VASP. Our own scripts take slopes where runs give only forces or Berry phases, impose symmetry and sum rules, find the modes, and apply Gonze and Lee's formulas."}, "notes": ["Our DFT code calculated the response to a field and the vibrations at Γ by perturbation theory in PBE+D3, for the relaxed crystal."], "structure": {"cell": {"a": 5.536, "b": 7.82, "c": 5.531}, "sites": [["La", "4c", 0.0297, 0.25, 0.4931], ["Ga", "4a", 0, 0, 0], ["O", "4c", -0.0128, 0.25, 0.9252], ["O", "8d", 0.218, 0.5402, 0.7187]], "relaxed_in": "PBE+D3", "starting_structure": "a measured one from the Crystallography Open Database"}, "values": {"electronic_permittivity": 5.03, "static_permittivity": 27.5, "refractive_index": 2.243, "birefringence": 0.032, "lowest_optical_vibration_at_Γ_in_cm⁻¹": 79, "highest_vibration_at_Γ_without_the_longitudinal_shift_in_cm⁻¹": 669, "highest_vibration_at_Γ_with_the_longitudinal_shift_in_cm⁻¹": 669}, "notes_on_the_results": {"notes": ["Electronic permittivity ε∞, with the ions held: 5.00 along a, 4.98 along b and 5.12 along c, with a mean of 5.03. Well below the gap and above the vibrations, the mean gives a refractive index of 2.243, and the birefringence is 0.032.", "Born charges in e, as means over directions: La +4.30, Ga +3.38, O1 −2.57 (principal values −2.77, −2.74 and −2.20), O2 −2.56 (principal values −2.81, −2.50 and −2.36).", "Static permittivity, with the ions free and the cell held: 30.1 along a, 26.5 along b and 26.0 along c, with a mean of 27.5. Of the 22.5 that the ions add to the mean, 3.39 comes from the vibration at 153 cm⁻¹ (kinetic energy 44% La, 31% Ga and 24% O), 2.68 from that at 247 cm⁻¹ (51% O and 49% Ga) and 2.45 from that at 252 cm⁻¹ (65% O and 34% Ga). The lowest vibration that adds 0.1 or more is at 116 cm⁻¹ (76% La and 20% Ga), and adds 0.61. The polar vibrations' mean frequency, weighted by what each adds and taken over inverse squares, is 197 cm⁻¹.", "Optical vibrations at Γ, without the longitudinal shift, run from 79 to 669 cm⁻¹, and number 57. The lowest one's kinetic energy is 85% La and 15% O, and the highest one's 100% O. With the field that a long polar wave brings, the polar vibrations reach 626 cm⁻¹ at most, so the highest frequency is still the 669 of one that isn't polar."]}, "run_times": {"this_calculation": ["Our DFT code, PBE+D3 DFPT Γ-point phonons, permittivity and Born charges with their ground state (20 atoms, 36 k-points, 144-point k-mesh for the field's response in a reduced basis): 99 s on 16 vCPUs (AMD EPYC)."]}}